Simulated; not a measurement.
{"formula": "ZrCo2Si2", "space_group": "I4/mmm", "property": "surface energy and work function", "of": {"face": "(1 0 1)", "termination": "half a plane of Zr, with Co at 0.87 Å beneath it as cut"}, "method": {"name": "r²SCAN on a slab", "program": "dft", "known_error": "In our r²SCAN tests, work functions were 0.2 eV too low on average and up to 0.7 (37 faces of 16 crystals), and five elements' mean surface energies within 21% of measurement; compounds' are untested."}, "notes": ["The slab has no spin, so any moment that Co would take up at the face is left out.", "The surface stress is rough: in our test on one face of a metal, it went from 0.8 to 1.9 N/m with the mesh and the thickness.", "The cut leaves half of one plane on each side, and a face that ends in a whole plane can have very different values.", "The slab is bare and stoichiometric. A learned potential (PET-OMat) chose its cut and starting positions, from which r²SCAN relaxed it. A reconstruction may have been missed, and no other thickness was tried."], "values": {"surface_energy_J_per_m2": 2.78, "work_function_eV": 3.83, "tensile_surface_stress_averaged_over_directions_N_per_m": 0.4, "outer_atoms_move_out_from_slab_middle_A": {"Zr": -0.31}}, "structure": {"cell": {"a": 3.72, "c": 9.598}, "sites": [["Zr", "2a", 0, 0, 0], ["Co", "4d", 0, 0.5, 0.25], ["Si", "4e", 0, 0, 0.3772]], "relaxed_in": "r²SCAN", "starting_structure": "a calculated one from the Materials Project", "slab": {"atoms": 50, "thickness_A": 17.3, "surface_cell": {"a": 3.72, "b": 10.29, "gamma": 90.0}}}, "ground_state": {"method": "r²SCAN", "program": "dft", "energy_above_hull_meV_per_atom": 0, "magnetic_order": "none"}, "notes_on_the_results": {"notes": ["The cut breaks 20.9 Zr–Co (3.04 Å), 20.9 Zr–Si (2.88 Å), 10.4 Co–Co (2.63 Å), 10.4 Co–Si (2.22 Å) and 5.2 Zr–Zr (3.72 Å) bonds per nm², for the two new faces together.", "Another cut of this face gives 2.77 J/m², as the mean of its two sides."]}, "run_times": {"this_property": ["The learned potential PET-OMat, first guess at the structure, which DFT may not use (5 atoms): 10 s on 4 vCPUs (AMD EPYC).", "The learned potential PET-OMat, screening and relaxations of candidate slabs, 3 runs (at most 112 atoms): from 34 s (1 face) to 94 s (13 faces) on 16 vCPUs, summing to 2.9 min.", "r²SCAN relaxation in a fixed cell, 5 runs (cell with vacuum): from 14 s (15 atoms, 100 k-points, 5 steps) to 80 s (50 atoms, 40 k-points, 5 steps) on 16 vCPUs (AMD EPYC), summing to 4.1 min.", "r²SCAN single point, 4 runs: from 26 s (15 atoms, 225 k-points, cell with vacuum) to 91 s (5 atoms, 3,240 k-points) on 4 vCPUs (AMD EPYC), summing to 3.1 min.", "r²SCAN single point, 6 runs: from 19 s (10 atoms, 1,710 k-points) to 90 s (50 atoms, 90 k-points, cell with vacuum) on 16 vCPUs (AMD EPYC), summing to 5.3 min.", "Together these used 3.5 vCPU-hours.", "These runs were for 5 cuts of its faces together."]}}